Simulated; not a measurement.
{"property": "formation energy and charge levels of a defect in a 2D semiconductor or insulator", "host": "monolayer WS₂ (2H)", "formula": "WS2", "defect": "an adatom of Sb", "symbol": "Sb_ad", "series": ["Adatoms on monolayer WS₂, with what is put in changing", "Monolayers with Sb as an adatom, with the host changing", "Sb_ad in monolayer WS₂, with the biaxial strain changing"], "method": "Plane-wave PAW DFT in our DFT code, on a free-standing monolayer that repeats only in its plane, with no symmetry and no vibrations. r²SCAN+rVV10 made 101 rough relaxations in a cell of 48 sites at one k-point, from different sites, remade bonds, random moves and net spins, and from the lowest neutral shapes among 120 relaxations in the learned potential PET-MAD and in another. r²SCAN+rVV10 relaxed the lowest few at each charge in the main cell of 108 sites at Γ, and HSE06, which has no dispersion here, relaxed the lowest few of those, and each charge's shape at the next. r²SCAN+rVV10 also tried HSE06's lowest. rev-vdW-DF2 relaxed only r²SCAN+rVV10's lowest, or failing that HSE06's. Each of these three functionals has its own lattice, which is held. Forces were brought under 0.025 eV/Å. The charges from −2 to +2 were tried. The screened hybrid is a single point on HSE06's structure. It is r²SCAN with a share of exact exchange that follows the sheet's calculated screening, from 7% at short range to 100% at long range. Spin–orbit coupling is only in the values that name it, which are single points with any moment along the normal. Each listed charge's lowest state in the main cell was tested by our DFT code's search for lower electronic states. A charged cell is corrected to a lone defect by our own form of the dielectric-slab correction (after Komsa and others, Phys. Rev. X 4, 031044), with r²SCAN+rVV10's static polarisabilities and the far atoms' potentials.", "lab_check_and_known_error": "This kind missed its lab check for levels, sites and ionisation energies, and passed it for the type of doping. The levels were measured by tunnelling in Mo and W dichalcogenides on substrates, while these sheets are free, and are themselves uncertain by 0.1 to 0.35 eV. With spin–orbit shifts added, HSE06's one-electron levels missed 21 measured depths by 0.30 eV on average (14% of the gap, against a mark of 10%), mostly by being shallower, and ordered 87% of clearly different pairs rightly. Its charge transition levels missed 12 by 0.29 eV (15%), the screened hybrid's by 0.27 (14%), and both ordered only 55% rightly. HSE06 had the measured type of doping in 24 of 26 cases, and the site, shape or spin in 10 of 14, some of them measured on thicker crystals, and two hosts' ionisation energies missed by 3% on average. Before doubtful measurements were set aside those were 25 of 29, 10 of 15 and, for three hosts, 6%. No formation energy was checked against a measurement. In r²SCAN+rVV10, and mostly in Mo and W dichalcogenides, a cell about twice as large moved formation energies and levels by 0.02 eV on average (under 1% of the mean energy or gap), though a shallow carrier's can move by 0.2. In that functional VASP repeated 49 formation energies to 0.02 eV on average (0.7% of their mean size), and 99 levels to under 0.01 eV (0.3% of the gap). In 59 cases from across this kind, a search with three times the starts found an HSE06 state that was over 0.1 eV lower (4% of a typical gap) at 10 of 195 charges, by up to 0.85 eV, though at none in a Mo or W dichalcogenide.", "definitions": "A defect counts as named while its guests stay near their sites and no other atom leaves its own by most of a bond. Other defects of the same atoms, such as swaps, weren't searched in full. Charge transition levels are thermodynamic, between the lowest shapes and spins found at each charge, and include the weakly screened energy of charging a sheet in vacuum. Of the band gaps, only the screened hybrid's and G₀W₀'s have that energy too, so a level just beyond another method's edge (a negative depth) can be inside a free sheet's gap. The screened hybrid's depths can be a few tenths of an eV too large, as its gap is mostly wider than G₀W₀'s and lacks spin–orbit coupling. A substrate or a dielectric would narrow the gap, and make donors and acceptors shallower. A carrier spreads over the cell if its mean weight on the outer half of the atoms is over 60% of that on all. A charge that is only such a carrier isn't counted, and a method that doesn't hold a charge has no value for its levels. A defect that is positive at mid-gap acts as a donor, and one that is negative as an acceptor, while a neutral one may still be a deep trap. There two charges are given where a level lies within 0.1 eV, and a neutral defect's spread carrier counts as given up. The screening length is 2π times the in-plane polarisability. One-electron levels are Kohn–Sham eigenvalues above that method's valence band, aligned by the far atoms with no charge correction. They're among the ten bands on either side of the last filled one, less those that spread over the cell. Without spin or spin–orbit coupling each holds two electrons. HSE06's solid reservoirs have r²SCAN+rVV10's cells, which are scaled to its own minimum unless they hold layers, chains or molecules. In a limit that is rich in one of the host's elements, the monolayer sets the other's, and no further compound is considered. A method in which the monolayer is unstable against its elements has no such limits. Heights count from the bent sheet, and nearest atoms are in Å from the defect's middle, with z along the normal. Moments are Hirshfeld's. A small v is a vacancy.", "notes": ["Sb_ad(0) is counted, in r²SCAN+rVV10 and the runs that start from it, with another shape. There: One Sb lies 3.14 Å beyond the sheet's outer plane of atoms, in a hollow, with 3 S at 3.62 and 3.64 (×2) Å. No covalent bond's length joins the Sb to the sheet.", "At the charge +2, HSE06 didn't hold a further hole at the defect.", "At the charge -2, r²SCAN+rVV10 didn't hold a further electron at the defect.", "In the screened hybrid the charge -1 is stable over less than 0.15 eV, which is within the method's error."], "host_values": {"lattice_constants_Å": {"HSE06": [3.159], "r²SCAN+rVV10": [3.17], "rev-vdW-DF2": [3.173]}, "bonds_in_HSE06_Å": {"W–S": [2.4]}, "band_gap_eV": {"HSE06": 2.36, "screened hybrid": 2.93, "r²SCAN+rVV10": 1.97, "rev-vdW-DF2": 1.86, "r²SCAN+rVV10 with spin–orbit coupling": 1.71, "G₀W₀ from r²SCAN, on HSE06's structure": 2.7}, "valence_band_from_the_vacuum_eV": {"HSE06": -6.11, "screened hybrid": -6.43, "r²SCAN+rVV10": -5.95, "rev-vdW-DF2": -5.93, "r²SCAN+rVV10 with spin–orbit coupling": -5.72}, "static_screening_length_in_r²SCAN+rVV10_Å": 37.7, "formation_energy_eV_per_formula_unit": {"HSE06": -2.74, "r²SCAN+rVV10": -2.55, "rev-vdW-DF2": -2.49}}, "formation_energy_when_neutral_eV": {"caution": "Some of these results are doubtful; see the notes after them.", "from solid Sb (R-3m)": {"HSE06": 2.47, "r²SCAN+rVV10": 2.56, "rev-vdW-DF2": 2.63}, "notes_on_the_results": {"caution": ["At the charge 0, r²SCAN+rVV10 has another shape or spin than HSE06, and rev-vdW-DF2 starts from that."]}}, "energy_released_as_the_free_neutral_atom_joins_the_sheet_eV": {"HSE06": 0.03, "r²SCAN+rVV10": 0.23, "rev-vdW-DF2": 0.29}, "charge_with_the_Fermi_level_at_mid_gap": {"HSE06": "0", "screened hybrid": "0", "r²SCAN+rVV10": "0", "rev-vdW-DF2": "0"}, "charges_stable_within_the_gap": {"HSE06": [1, 0], "screened hybrid": [1, 0, -1]}, "charge_transition_levels": [{"transition": "(+1/0)", "caution": "Some of these results are doubtful; see the notes after them.", "from_the_vacuum_eV": {"HSE06": -5.58, "screened hybrid": -5.55, "r²SCAN+rVV10": -5.48, "rev-vdW-DF2": -5.5, "r²SCAN+rVV10 with spin–orbit coupling": -5.52}, "above_the_valence_band_eV": {"HSE06": 0.53, "screened hybrid": 0.88, "r²SCAN+rVV10": 0.47, "rev-vdW-DF2": 0.43, "r²SCAN+rVV10 with spin–orbit coupling": 0.2}, "below_the_conduction_band_eV": {"HSE06": 1.83, "screened hybrid": 2.05, "r²SCAN+rVV10": 1.5, "rev-vdW-DF2": 1.44, "r²SCAN+rVV10 with spin–orbit coupling": 1.51}, "notes_on_the_results": {"caution": ["At the charge 0, r²SCAN+rVV10 has another shape or spin than HSE06, and rev-vdW-DF2 starts from that."]}}, {"transition": "(0/-1)", "caution": "Some of these results are doubtful; see the notes after them.", "from_the_vacuum_eV": {"HSE06": -3.4, "screened hybrid": -3.56, "r²SCAN+rVV10": -3.74, "rev-vdW-DF2": -4.17, "r²SCAN+rVV10 with spin–orbit coupling": -3.79}, "above_the_valence_band_eV": {"HSE06": 2.71, "screened hybrid": 2.87, "r²SCAN+rVV10": 2.21, "rev-vdW-DF2": 1.76, "r²SCAN+rVV10 with spin–orbit coupling": 1.93}, "below_the_conduction_band_eV": {"HSE06": -0.35, "screened hybrid": 0.05, "r²SCAN+rVV10": -0.23, "rev-vdW-DF2": 0.11, "r²SCAN+rVV10 with spin–orbit coupling": -0.22}, "notes_on_the_results": {"caution": ["At the charge 0, r²SCAN+rVV10 has another shape or spin than HSE06, and rev-vdW-DF2 starts from that. At the charge -1 the carrier is lower when spread over the cell in HSE06, where a higher state that holds it is counted."]}}], "agreement_of_the_methods": "HSE06, r²SCAN+rVV10 and rev-vdW-DF2 agree on the sign of the formation energy from the elements, and span 0.16 eV, or 6% of the largest. HSE06, screened hybrid, r²SCAN+rVV10 and rev-vdW-DF2 agree on its charge at mid-gap. From the vacuum, the 4 functionals' (+1/0) levels span 0.10 eV, or 4% of HSE06's gap. From the vacuum, the 4 functionals' (0/-1) levels span 0.77 eV, or 33% of HSE06's gap.", "states": [{"charge": 1, "method": "HSE06", "net_spin_μB": 2, "structure": "One Sb lies 2.44 Å beyond the sheet's outer plane of atoms, in line with a site of S along the normal, with 1 S at 2.49 Å.", "largest_moments_μB": ["Sb 1.75"], "Bader_charges_e": ["Sb +0.65"], "one_electron_levels_in_the_gap_eV": {"HSE06": ["1.80: up, empty, 42% on Sb, 33% on S, 25% on W", "1.29 (×2): down, empty, 72% on Sb, 17% on S, 11% on W", "2.16: down, empty, 37% on S, 32% on W, 31% on Sb"], "r²SCAN+rVV10 with spin–orbit coupling": ["0.52: empty", "0.89: empty", "1.28: empty", "1.54: empty"]}, "charge_correction_eV": 0.97, "nearest_atoms": ["Sb 0.00 0.00 4.01", "S 0.00 0.00 1.52", "S -1.59 -2.75 1.57", "S -3.17 0.00 1.57", "S 1.59 -2.75 1.57", "S -1.58 2.75 1.57", "S 3.18 0.00 1.57", "S 1.59 2.75 1.57"]}, {"charge": 0, "method": "HSE06", "net_spin_μB": 3, "structure": "One Sb lies 3.68 Å beyond the sheet's outer plane of atoms, in a hollow, with 3 S at 4.11 Å. No covalent bond's length joins the Sb to the sheet.", "largest_moments_μB": ["Sb 2.88"], "Bader_charges_e": ["Sb +0.03"], "one_electron_levels_in_the_gap_eV": {"HSE06": ["0.16: up, filled, 69% on Sb, 15% on S, 15% on W"], "r²SCAN+rVV10 with spin–orbit coupling": ["0.09: filled", "0.18: filled"]}, "nearest_atoms": ["Sb 0.00 0.00 5.24", "S 1.58 0.91 1.56", "S -1.58 0.91 1.56", "S 0.00 -1.83 1.56", "S 0.00 3.65 1.56", "S 3.16 -1.83 1.56", "S -3.16 -1.83 1.56"], "next_states_found": [{"higher_by_eV": {"HSE06": 0.31}, "net_spin_μB": 1, "structure": "One Sb lies 2.42 Å beyond the sheet's outer plane of atoms, in line with a site of S along the normal, with 1 S at 2.43 Å."}]}, {"charge": -1, "method": "HSE06", "net_spin_μB": 0, "structure": "One Sb lies 2.36 Å beyond the sheet's outer plane of atoms, in line with a site of S along the normal, with 1 S at 2.34 Å.", "Bader_charges_e": ["Sb -0.03"], "one_electron_levels_in_the_gap_eV": {"HSE06": ["1.68 (×2): filled, 60% on Sb, 23% on S, 17% on W"], "r²SCAN+rVV10 with spin–orbit coupling": ["1.11 (×2): filled", "1.35 (×2): filled"]}, "charge_correction_eV": 0.91, "nearest_atoms": ["Sb 0.00 0.00 3.91", "S -0.01 0.00 1.57", "S 3.13 0.01 1.55", "S 1.56 -2.72 1.55", "S 1.57 2.71 1.55", "S -1.57 -2.72 1.55", "S -1.58 2.71 1.55", "S -3.14 0.01 1.55"], "next_states_found": [{"higher_by_eV": {"HSE06": 0.17}, "net_spin_μB": 2, "structure": "One Sb lies 2.89 Å beyond the sheet's outer plane of atoms, in a hollow, with 3 S at 3.38 Å. No covalent bond's length joins the Sb to the sheet."}]}], "lowest_neutral_shapes_of_the_search": [{"method": "r²SCAN+rVV10, roughly, in the small cell", "above_the_lowest_eV": 0.0, "net_spin_μB": 3, "structure": "One Sb lies 3.12 Å beyond the sheet's outer plane of atoms, in a hollow, with 3 S at 3.61 (×2) and 3.63 Å. No covalent bond's length joins the Sb to the sheet."}, {"method": "r²SCAN+rVV10, roughly, in the small cell", "above_the_lowest_eV": 0.13, "net_spin_μB": 1, "structure": "One Sb lies 2.40 Å beyond the sheet's outer plane of atoms, in line with a site of S along the normal, with 1 S at 2.42 Å."}, {"method": "r²SCAN+rVV10, roughly, in the small cell", "above_the_lowest_eV": 0.44, "net_spin_μB": 1, "structure": "One Sb lies 2.85 Å beyond the sheet's outer plane of atoms, in a hollow, with 3 S at 3.35, 3.38 and 3.40 Å. No covalent bond's length joins the Sb to the sheet."}, {"method": "r²SCAN+rVV10, roughly, in the small cell", "above_the_lowest_eV": 2.44, "net_spin_μB": 1, "structure": "One S lies 1.20 Å outwards and 1.33 Å sideways from a site of S, with 1 Sb at 2.29 Å and 1 W at 2.64 Å. From it, that site's other neighbours are 2 W at 3.89 and 3.91 Å. One Sb lies 0.99 Å outwards and 0.95 Å sideways from a site of S, with 3 S at 2.29, 2.75 and 2.77 Å and 2 W at 2.95 Å."}], "run_times": ["r²SCAN+rVV10 single point in our DFT code (48 atoms): 13 s on 4 vCPUs (AMD EPYC).", "r²SCAN+rVV10 rough relaxations of the search, up to eight in turn, in our DFT code, 19 runs (49 atoms): 37 to 6,248 s each on 4 vCPUs (AMD EPYC, Intel Xeon).", "relaxations with a learned potential, and not DFT (49 atoms): 8 s on one shared H100.", "relaxations with the learned potential PET-MAD, and not DFT (49 atoms): 74 s on 16 vCPUs (Intel Xeon).", "r²SCAN+rVV10 single point in our DFT code, 5 runs (108 to 109 atoms): 21 to 52 s each on 16 vCPUs (AMD EPYC).", "r²SCAN+rVV10 relaxation in our DFT code, 8 runs (109 atoms): 46 to 213 s each on 16 vCPUs (AMD EPYC, Intel Xeon).", "HSE06 single point in our DFT code (108 atoms): 15 s on one H200.", "HSE06 relaxation in our DFT code, 6 runs (109 atoms): 13 to 30 s each on one H200.", "HSE06 relaxation in our DFT code, 3 runs (109 atoms): 16 to 20 s each on one H100.", "HSE06 search for a lower electronic state in our DFT code, 2 runs (109 atoms): 30 to 42 s each on one H100.", "r²SCAN+rVV10 search for a lower electronic state in our DFT code, 3 runs (109 atoms): 96 to 175 s each on 16 vCPUs (AMD EPYC).", "screened hybrid single point in our DFT code (108 atoms): 20 s on one H200.", "screened hybrid single point with a search for a lower electronic state in our DFT code, 3 runs (109 atoms): 34 to 62 s each on one H200.", "rev-vdW-DF2 single point in our DFT code (108 atoms): 19 s on 16 vCPUs (AMD EPYC).", "rev-vdW-DF2 relaxation with a search for a lower electronic state in our DFT code, 3 runs (109 atoms): 39 to 113 s each on 16 vCPUs (AMD EPYC).", "r²SCAN+rVV10 spin–orbit single point in our DFT code (108 atoms): 9 s on one H200.", "r²SCAN+rVV10 spin–orbit single point with a search for a lower electronic state in our DFT code, 3 runs (109 atoms): 15 to 28 s each on one H100.", "HSE06 search for a lower electronic state in our DFT code (109 atoms): 27 s on one H200."]}